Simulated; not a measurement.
{"formula": "KTiF4", "space_group": "Pnma", "property": "electric field gradients and quadrupole couplings", "method": {"name": "r²SCAN+U (U = 1.4 eV on Ti)", "program": "dft", "known_error": "In our tests on 74 crystals, none a known magnet or with a U, 83 quadrupole couplings lay typically 10% from the measured ones, but small ones can be far off, and in four salts with nearly degenerate d orbitals Fe's Mössbauer splittings were mostly 1.6 to 3 times too large."}, "notes": ["The gradients are for atoms at rest. Vzz is the tensor's principal value of largest size. A coupling is the size of eQVzz/h, for the isotope's tabulated quadrupole moment Q (Stone, IAEA, INDC(NDS)-0833, 2021). A site's number counts its element's sites in the structure's order.", "The gradients are those of the magnetic state, whose order, uneven filling of the orbitals or slight distortion can give a site a gradient or an asymmetry that the structure's symmetry forbids. Where it makes a site's atoms differ, the largest is given. An NQR line leaves out the hyperfine field of that order, which would split it.", "The remaining notes are on the crystal's structure and ground state.", "In our tests on five chlorides and bromides, the gap in r²SCAN with a U was up to 1.5 eV too narrow. We have tested no fluoride, whose gap may be several eV too narrow.", "r²SCAN+U can choose the wrong magnetic order, or give one to a crystal that really has none.", "A U can give moments to a compound with one d electron that really has none, as it does the metal SrVO₃, and VO₂, whose ions really pair."], "caution": "The crystal's structure or ground state is in some doubt; see the notes after the results.", "values": {"sites": {"K1": {"Vzz_1e21_V_per_m2": -1.8, "asymmetry": 0.57, "isotope": "39K", "quadrupole_coupling_size_MHz": 2.63, "highest_NQR_line_MHz": 1.38}, "K2": {"Vzz_1e21_V_per_m2": -1.07, "asymmetry": 0.79, "isotope": "39K", "quadrupole_coupling_size_MHz": 1.56, "highest_NQR_line_MHz": 0.859}, "Ti": {"Vzz_1e21_V_per_m2": 3.33, "asymmetry": 0.03, "Vzz_axis": "towards a neighbouring F", "isotope": "49Ti", "quadrupole_coupling_size_MHz": 19.9, "highest_NQR_line_MHz": 4.26}, "F1": {"Vzz_1e21_V_per_m2": 7.32, "asymmetry": 0.61}, "F2": {"Vzz_1e21_V_per_m2": 7.2, "asymmetry": 0.62}, "F3": {"Vzz_1e21_V_per_m2": 3.0, "asymmetry": 0.06}, "F4": {"Vzz_1e21_V_per_m2": 3.06, "asymmetry": 0.18}, "F5": {"Vzz_1e21_V_per_m2": 8.04, "asymmetry": 0.44}}}, "structure": {"cell": {"a": 12.112, "b": 7.733, "c": 7.941}, "sites": [["K", "4c", 0.0102, 0.25, 0.1227], ["K", "4c", 0.0317, 0.25, 0.625], ["Ti", "8d", 0.2463, 0.5012, 0.3733], ["F", "4c", 0.2854, 0.25, 0.3259], ["F", "4c", 0.2965, 0.25, 0.9203], ["F", "8d", 0.0929, 0.0491, 0.3602], ["F", "8d", 0.1008, 0.0526, 0.8886], ["F", "8d", 0.2434, 0.0541, 0.6233]], "relaxed_in": "r²SCAN+U (U = 1.4 eV on Ti)", "starting_structure": "a calculated one from the Materials Project"}, "ground_state": {"method": "r²SCAN+U", "program": "dft", "energy_above_hull_meV_per_atom": 0, "magnetic_order": "antiferromagnetic"}, "notes_on_the_results": {"notes": ["Among the atoms of Ti, Vzz lies along 4 different directions.", "The remaining notes are on the crystal's structure and ground state.", "In rougher runs, whose k-points may differ, another magnetic order lies only 1.8 meV per Ti above the one that is given, and has a gap in r²SCAN+U that is about 0.3 eV narrower.", "The electrons with a U may settle in several states, and this is the lowest that a search found in this cell."]}, "run_times": {"this_property": ["r²SCAN+U single point with electric field gradients (48 atoms, 75 k-points, spin-polarised): 2.5 min on 16 vCPUs (AMD EPYC)."]}}